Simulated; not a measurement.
{"formula": "Gd2ZnO4", "space_group": "C2/m", "property": "dielectric response", "method": {"name": "r²SCAN finite displacements for the vibrations and the Born charges, by forces and Berry phases, and HSE06 perturbation theory for the electronic permittivity, at 0 K, in its magnetic order", "program": "dft", "known_error": "In our tests of this method on magnetic insulators in which HSE06 gave a value, most of them with a U, the electronic permittivity was typically 5% from the measured one (12 crystals, whose mean errors reached 10%), and the static one typically 7% (15, many measured at room temperature, whose mean errors reached 21%)."}, "notes": ["The indices and the reflectance, at normal incidence, hold well below the gap and above the vibrations, and the polarisability is by Clausius and Mossotti's relation. A single permittivity is a mean over directions, and the single index and the reflectance follow from the mean electronic permittivity. The principal indices are listed lowest first, and the birefringence is their spread.", "Tensors have x along a and y in the plane of a and b, and a Born tensor is that of the atom at its site's listed position, with a row for each direction of the field. An element's sites are numbered in the structure's order.", "The listed frequencies are harmonic, at Γ and transverse, with each degenerate set given once. Stability away from Γ wasn't calculated.", "The remaining notes are on the crystal's structure and ground state.", "The gap in r²SCAN is typically 20 to 30% too narrow, by our tests.", "r²SCAN can choose the wrong magnetic order, or give one to a crystal that really has none."], "caution": "Some of these results are doubtful; see the notes after them.", "structure": {"cell": {"a": 13.507, "b": 3.605, "c": 9.823, "beta": 120.53}, "sites": [["Gd", "4i", 0.1136, 0, 0.4515], ["Gd", "4i", 0.3444, 0, 0.1867], ["Zn", "4i", 0.3458, 0, 0.7865], ["O", "4i", 0.0796, 0, 0.6546], ["O", "4i", 0.2551, 0, 0.3655], ["O", "4i", 0.2966, 0, 0.9298], ["O", "4i", 0.4525, 0, 0.7212]], "relaxed_in": "r²SCAN", "starting_structure": "a guess, made by putting other elements into another crystal's structure, and relaxing or resizing it with learned potentials"}, "values": {"static_permittivity": 19.3, "electronic_permittivity": 3.69, "ionic_permittivity": 15.6, "refractive_index": 1.92, "principal_refractive_indices": [1.891, 1.932, 1.941], "birefringence": 0.05, "reflectance_below_the_gap": 0.1, "electronic_polarisability_Å3_per_formula_unit": 11.6, "static_permittivity_tensor": [[11.8, 0, 1.2], [0, 33.7, 0], [1.2, 0, 12.5]], "electronic_permittivity_tensor": [[3.7, 0, -0.09], [0, 3.73, 0], [-0.09, 0, 3.65]], "born_charges_e": [{"site": "Gd1", "mean": 3.65, "tensor": [[3.99, 0, -0.18], [0, 3.63, 0], [0, 0, 3.34]]}, {"site": "Gd2", "mean": 3.84, "tensor": [[3.25, 0, 0.22], [0, 3.97, 0], [0.19, 0, 4.28]]}, {"site": "Zn", "mean": 1.93, "tensor": [[2.19, 0, -0.38], [0, 1.84, 0], [-0.45, 0, 1.77]]}, {"site": "O1", "mean": -2.53, "tensor": [[-2.64, 0, -0.05], [0, -2.5, 0], [-0.19, 0, -2.44]]}, {"site": "O2", "mean": -2.44, "tensor": [[-2.49, 0, 0.19], [0, -2.73, 0], [0.23, 0, -2.1]]}, {"site": "O3", "mean": -2.26, "tensor": [[-1.75, 0, 0.23], [0, -1.95, 0], [0.51, 0, -3.09]]}, {"site": "O4", "mean": -2.19, "tensor": [[-2.54, 0, -0.04], [0, -2.26, 0], [-0.29, 0, -1.76]]}], "infrared_active_frequencies_cm-1": [58, 105, 108, 132, 179, 210, 232, 249, 250, 295, 323, 369, 372, 421, 492, 520, 617, 669], "permittivity_that_each_adds": [5.5, 0.11, 0.26, 0.03, 0.46, 3.49, 1.05, 0.26, 1.26, 0.88, 1.1, 0.36, 0.24, 0.12, 0.28, 0.04, 0.02, 0.16], "other_optical_frequencies_cm-1": [42, 79, 88, 89, 107, 132, 173, 209, 223, 242, 257, 291, 312, 336, 347, 410, 413, 439, 580, 621, 683], "highest_polar_longitudinal_frequency_cm-1": 740}, "ground_state": {"method": "r²SCAN", "program": "dft", "energy_above_hull_meV_per_atom": 53, "magnetic_order": "antiferromagnetic", "kind_of_order_is_decided_in_this_method": false}, "notes_on_the_results": {"notes": ["Perturbation theory here doesn't take r²SCAN with spin, so the electronic permittivity is HSE06's, on the same structure. The field's k-mesh was a little too coarse. So HSE06's response is corrected by half of the change that PBEsol shows from that mesh to a converged one, since HSE06's electronic permittivity changed by about that share in our tests. Uncorrected, the mean electronic permittivity is 3.66.", "Of the 15.6 that the ions add to the mean permittivity, 5.50 comes from the vibration at 58 cm⁻¹ (kinetic energy 82% Zn and 11% Gd), 3.49 from that at 210 cm⁻¹ (84% O and 16% Gd) and 1.26 from that at 250 cm⁻¹ (81% O and 18% Gd). The polar vibrations' mean frequency, weighted by what each adds and taken over inverse squares, is 93 cm⁻¹.", "The lowest optical vibration's kinetic energy is 78% Zn and 19% Gd, and the highest one's 87% O and 13% Zn.", "The structure's symmetry forbids piezoelectricity.", "For comparison, the crystal was relaxed again and calculated wholly in PBEsol. Its volume there is 2.0% smaller. That gives a mean electronic permittivity of 4.41 and a static one of 18.3, with the lowest vibration at 47 cm⁻¹. That relaxation, and any run in PBEsol with phonons or Berry phases, count in this record's times, but not in its values.", "The remaining notes are on the crystal's structure and ground state.", "The magnetic order is undecided, since the lowest states are too close to rank with confidence."]}, "run_times": {"this_property": ["r²SCAN finite-difference Γ-point phonons with their ground state (28 atoms, 24 k-points, spin-polarised): 28 min on 16 vCPUs (AMD EPYC).", "r²SCAN single point with Berry-phase polarisation, 29 runs (28 atoms, 42 k-points, spin-polarised): 2.0 to 12 min each on 16 vCPUs, summing to 1.8 h.", "HSE06 single point (28 atoms, 8 k-points, spin-polarised): 44 s on 16 vCPUs (AMD EPYC).", "HSE06 DFPT permittivity and Born charges with their ground state (28 atoms, 8 k-points, spin-polarised): 32 min on 32 vCPUs (AMD EPYC).", "PBEsol single point (28 atoms, 24 k-points, spin-polarised): 18 s on 4 vCPUs (AMD EPYC).", "PBEsol single point, 2 runs (28 atoms, spin-polarised): 21 s (96 k-points) and 23 s (108 k-points) on 16 vCPUs (AMD EPYC).", "PBEsol single point with band energies, 6 runs (28 atoms, spin-polarised): from 20 s (96 k-points, bands at 10 k-points) to 50 s (96 k-points, bands at 71 k-points) on 16 vCPUs (AMD EPYC), summing to 3.0 min.", "PBEsol DFPT permittivity and Born charges with their ground state, 2 runs (28 atoms, spin-polarised): 2.5 min (8 k-points) and 12 min (42 k-points, 128-point k-mesh for the field's response in a reduced basis) on 16 vCPUs (AMD EPYC).", "PBEsol relaxation (28 atoms, 24 k-points, spin-polarised, 6 steps): 11 s on 16 vCPUs (AMD EPYC).", "PBEsol DFPT Γ-point phonons, permittivity and Born charges with their ground state (28 atoms, 42 k-points, 128-point k-mesh for the field's response in a reduced basis, spin-polarised): 75 min on 16 vCPUs (AMD EPYC).", "Together these used 79 vCPU-hours."]}}